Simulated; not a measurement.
{"formula": "BaPbTeSe", "space_group": "P4/mmm", "property": "relaxed structure and formation energy", "method": {"name": "r²SCAN+rVV10", "program": "dft"}, "notes": ["A learned potential took the relaxation's first steps, and DFT finished it. No distortion of lower symmetry was looked for, except any that an order of spins or orbitals brings, so the crystal may be unstable against one.", "The values with spin–orbit coupling rest on a further run, with no atom moved. All the others leave it out. In our tests on four compounds of Pb, formation energies lay 0.12 eV per atom below measured enthalpies on average without the coupling, and 0.03 below with it.", "The hull is built from a list of measured and predicted phases of these elements, in the same method. Most of those were relaxed by a learned potential and then loosely by DFT, which in a few left the potential's cell as it was.", "Without spin–orbit coupling, which lowers free atoms of Tl, Pb, Bi and Po, the cohesive energy is too high.", "The formation energy is relative to bcc Ba, fcc Pb, trigonal Te and trigonal Se.", "Our list of phases has no other structure of this formula, so none was compared.", "Its two gaps alone don't show whether spin–orbit coupling has inverted the bands.", "Without spin–orbit coupling, the gap in r²SCAN+rVV10 of a compound of Pb, Bi or Po can be far wider than the real one, as it is in PbTe and Bi₂Te₃.", "With spin–orbit coupling a gap in r²SCAN+rVV10 is usually too narrow, unless the bands are inverted, so it needn't be nearer the real one than the gap without."], "structure": {"cell": {"a": 4.616, "c": 6.693}, "sites": [["Ba", "1a", 0, 0, 0], ["Pb", "1d", 0.5, 0.5, 0.5], ["Te", "1b", 0, 0, 0.5], ["Se", "1c", 0.5, 0.5, 0]], "relaxed_in": "r²SCAN+rVV10", "before_relaxation": {"source": "a calculated one from the Alexandria database", "space_group": "P4/mmm", "cell": {"a": 4.668, "c": 6.766}, "sites": [["Ba", "1a", 0, 0, 0], ["Pb", "1d", 0.5, 0.5, 0.5], ["Te", "1b", 0, 0, 0.5], ["Se", "1c", 0.5, 0.5, 0]]}}, "values": {"formation_energy_eV_per_atom": -1.379, "energy_above_hull_meV_per_atom": 63, "cohesive_energy_eV_per_atom": 4.01, "band_gap_eV": 1.22, "gap_is_direct": false, "least_direct_gap_eV": 1.31, "density_g_per_cm3": 6.42, "volume_Å3_per_atom": 35.65, "magnetic_order": "none", "formation_energy_with_spin_orbit_eV_per_atom": -1.331, "band_gap_with_spin_orbit_eV": 0.28, "least_direct_gap_with_spin_orbit_eV": 0.39, "dimensions_of_bonding": 3, "is_polar": false, "nearest_neighbours_Å": {"Ba–Se": 3.26, "Pb–Te": 3.26}, "neighbours": {"Ba": "4 Se at 3.26 Å and 2 Te at 3.35 Å [BaSe₄Te₂ octahedron]", "Pb": "4 Te at 3.26 Å and 2 Se at 3.35 Å [PbTe₄Se₂ octahedron]", "Te": "4 Pb at 3.26 Å and 2 Ba at 3.35 Å", "Se": "4 Ba at 3.26 Å and 2 Pb at 3.35 Å"}, "lowest_mixture_of_other_formulas": [{"formula": "BaSe", "space_group": "Fm-3m", "share_of_atoms": 0.5, "formation_energy_eV_per_atom": -2.395, "structure_is_from": "the Materials Project"}, {"formula": "PbTe", "space_group": "Fm-3m", "share_of_atoms": 0.5, "formation_energy_eV_per_atom": -0.489, "structure_is_from": "the Materials Project"}], "energy_above_that_mixture_meV_per_atom": 63}, "notes_on_the_results": {"notes": ["Through its 2 Te and 4 Se, Ba shares edges with 4 Ba and 8 Pb, and corners with 6 Ba (Ba–Se/Te–Ba 180°). Through its 4 Te and 2 Se, Pb shares edges with 8 Ba and 4 Pb, and corners with 6 Pb (Pb–Te/Se–Pb 180°).", "No moments survive from a start with parallel spins.", "The band gap is indirect, from X to R. The least direct gap lies at R."], "on_the_method": {"known_error": "On compounds with a large volume per atom in our tests, it missed measured formation enthalpies by 0.06 eV per atom and volumes by 1.7% on average. Its competing phases and elements may have used any of our builds. Put on one zero, their energies agreed within 0.13 meV per atom in nine of ten, but about one magnetic run in fifty ended in another state."}}, "run_times": {"relaxation_and_ground_state": ["The learned potential PET-MAD, first guess at the structure, which DFT may not use (4 atoms): 12 s on 4 vCPUs (Intel Xeon).", "r²SCAN+rVV10 single point, 2 runs (4 atoms): 3 s (36 k-points) and 5 s (64 k-points, spin-polarised) on 4 vCPUs (Intel Xeon).", "r²SCAN+rVV10 relaxation, 2 runs (4 atoms): 7 s (64 k-points, 5 steps) and 9 s (256 k-points, 4 steps) on 4 vCPUs (Intel Xeon).", "r²SCAN+rVV10 single point with band energies, 2 runs (4 atoms, 64 k-points): 5 s (bands at 29 k-points) and 7 s (bands at 63 k-points) on 4 vCPUs (Intel Xeon).", "r²SCAN+rVV10+SOC single point with band energies (4 atoms, 36 k-points, bands at 10 k-points): 6 s on 4 vCPUs (Intel Xeon).", "r²SCAN+rVV10+SOC single point with band energies (4 atoms, 36 k-points, with a search for the band edges over many further k-points): 7 s on 16 vCPUs (Intel Xeon).", "Together these used 5.5 vCPU-minutes."]}}